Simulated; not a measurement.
{"formula": "Mn3Sn", "space_group": "P6_3/mmc", "property": "Bader charges", "method": {"name": "r²SCAN, with Bader's analysis of the density", "program": "our DFT code", "known_error": "In our tests on over 100 crystals, our DFT code's and VASP's mean charges of an element differed by 0.01 e in the median, and by about 0.3 e at most, in perchlorates, where our DFT code's match a calculation with all the electrons."}, "notes": ["Sites are numbered by element in the order of the structure's list, and are given only where an element's atoms differ by 0.05 e or more.", "A range is over the atoms of one site, which the magnetic order or its distortion makes unlike.", "A Bader charge is not an oxidation state: in a salt it's usually smaller, and in an alloy it also counts how the atoms share the space.", "Our own script averages the atoms' charges, and gives any maximum of the density on a bond between two like atoms of a non-metal or metalloid to those atoms.", "Electrons between the atoms, as in an electride, count as an atom's unless the density has a maximum there.", "The values leave out spin–orbit coupling.", "The remaining notes are on the crystal's structure and ground state.", "A real form can lie above another if it is made at high pressure or temperature. DFT can also misrank two forms, as r²SCAN puts rutile above anatase, and hcp Co above bcc.", "r²SCAN can give a metal moments that are too large, or that the real one lacks, and can choose the wrong order.", "r²SCAN's large moments on Mn made several metals' volumes over 5% too large in our tests."], "caution": "The crystal's structure or ground state is in some doubt; see the notes after the results.", "values": {"mean_charges_e": {"Mn": 0.23, "Sn": -0.7}, "charges_of_unlike_sites_e": {"Mn": {"from": 0.18, "to": 0.24}, "Sn": {"from": -0.75, "to": -0.64}}, "mean_basin_volumes_Å3": {"Mn": 14.3, "Sn": 23.0}}, "structure": {"cell": {"a": 5.743, "c": 4.621}, "sites": [["Mn", "6h", 0.8381, 0.6762, 0.25], ["Sn", "2c", "1/3", "2/3", 0.25]], "relaxed_in": "r²SCAN", "starting_structure": "a measured one from the Crystallography Open Database"}, "ground_state": {"method": "r²SCAN", "program": "our DFT code", "energy_above_hull_meV_per_atom": 17, "magnetic_order": "antiferromagnetic"}, "notes_on_the_results": {"notes": ["The remaining notes are on the crystal's structure and ground state.", "The crystal lies 17 meV per atom above another structure of this formula, one built by analogy with a form of Ni₃Sn, in space group Pm-3m.", "A non-collinear magnetic order, of which none was calculated, is likely to be lower.", "In its magnetic order, a distortion strains the crystal by up to 0.4% and shifts atoms by up to 0.04 Å, which is averaged out in the structure that is given."]}, "run_times": {"this_property": ["Our DFT code, r²SCAN single point with Bader charges (16 atoms, 550 k-points, spin-polarised): 4.5 min on 16 vCPUs (AMD EPYC)."]}}